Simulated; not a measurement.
{"formula": "ZnMn2O4", "space_group": "I4_1/amd", "property": "refractive index and optical absorption", "method": {"name": "r²SCAN+U by independent particles, moved to HSE06's gap, without excitons, local fields, phonons or spin–orbit coupling", "program": "dft", "known_error": "We have no test on magnets, and in our tests on 54 other crystals with direct gaps over 1.2 eV, it missed the refractive index measured below the gap by 3% on average."}, "notes": ["In a magnet one shift for all transitions is crude, and those within an ion's own shell, which colour many such crystals, are missing. Its magnetic order, with its orbitals, has less symmetry than the given structure, and so adds to any difference between polarisations. Domains, or warmth, would average that part out.", "The onsets share the error of HSE06's gap. In our tests on 44 magnetic insulators of 3d metals, HSE06 missed the measured gap, mostly an edge of absorption, by 0.7 eV on average, and was usually too wide.", "Coordinates of k are in the reciprocal axes of the conventional cell.", "The remaining notes are on the crystal's structure and ground state.", "In our tests on oxides, the gap in r²SCAN with a U missed measured ones by 0.5 eV on average, and was about as often too wide as too narrow.", "r²SCAN+U can choose the wrong magnetic order, or give one to a crystal that really has none."], "caution": "Some of these results are doubtful; see the notes after them.", "structure": {"origin_choice": 2, "cell": {"a": 5.721, "c": 9.265}, "sites": [["Zn", "4a", 0, 0.75, 0.125], ["Mn", "8d", 0, 0, 0.5], ["O", "16h", 0, 0.0237, 0.2546]], "relaxed_in": "r²SCAN+U (U = 1.7 eV on Mn)", "starting_structure": "a calculated one from the Materials Project"}, "values": {"refractive_index_at_long_wavelengths": 2.12, "electronic_permittivity": 4.49, "refractive_index_at_589_nm": 2.2, "refractive_index_at_589_nm_by_polarisation": {"across c": 2.29, "along c": 2.01}, "birefringence_at_long_wavelengths": 0.278, "birefringence_at_589_nm": 0.291, "abbe_number": 16, "onset_of_direct_absorption_at_1_per_μm_eV": 3.02, "onset_above_band_gap_eV": 0.09, "onset_of_direct_absorption_at_10_per_μm_eV": 3.54, "direct_absorption_at_589_nm_per_μm": 0, "efficiency_of_an_ideal_solar_cell_0.5_μm_thick_by_direct_absorption_percent": 4.1}, "measured": ["Measured: refractive index 2.35 (hetaerolite, at 589 nm, in the basal plane).", "Measured: refractive index 2.34 (hetaerolite, at 589 nm, in the basal plane).", "Measured: refractive index 2.1 (hetaerolite, at 589 nm, along c).", "Measured: refractive index 2.14 (hetaerolite, at 589 nm, along c)."], "ground_state": {"method": "r²SCAN+U", "program": "dft", "energy_above_hull_meV_per_atom": 0, "magnetic_order": "antiferromagnetic"}, "notes_on_the_results": {"notes": ["Every transition is moved up by 1.46 eV, which makes the least direct gap 3.02 eV, as in HSE06. The band gap in HSE06 is 2.93 eV, and without phonons nothing is absorbed between the two.", "The transition across r²SCAN+U's least direct gap, at a point near k = (0.47, 0.47, 0.5), is weak: its Kane energy 2|p|²/m is 0.16 eV, as a mean over polarisations (0.00 across c and 0.49 along c). The first transition at that point whose mean Kane energy is 1 eV or more lies 2.62 eV higher.", "Some polarisation reaches 1 per μm at 3.02 eV, and at 3.24 eV all of them do, a spread of 0.22 eV. By axis, it is first reached at 3.24 eV across c and 3.02 eV along c.", "Up to 10 eV, the mean ε₂, smoothed by 0.1 eV, has peaks of 1.3 at 3.6 eV, 5.9 at 6.7 eV and 5.3 at 7.7 eV.", "Sunlight (AM1.5G) offers 2.3 mA/cm² above the band gap of 2.93 eV, of which a film 500 nm thick on a mirror, with no reflection at its front, absorbs 1.7 by direct transitions. With only the radiative loss of a perfect absorber with that gap, a film's efficiency would be 4.1%.", "The order of its spins splits polarisations that the given structure makes alike, so the spread of the onsets is unsure, and the birefringence may owe something to that order.", "The remaining notes are on the crystal's structure and ground state.", "The crystal's relaxation began in space group C2/m with 14 atoms in the primitive cell, and ended within 0.03 Å of the higher symmetry of space group I4_1/amd.", "In its magnetic order, a distortion strains the crystal by up to 0.4%, which is averaged out in the structure that is given."]}, "run_times": {"this_property": ["HSE06 single point with band energies (14 atoms, 4×4×4 k-mesh, bands at 5 k-points, spin-polarised): 42 s on 16 vCPUs (AMD EPYC).", "r²SCAN+U single point with independent-particle optics (14 atoms, 245 k-points, 123 bands, k·p interpolation between the k-points, spin-polarised): 61 s on 16 vCPUs (AMD EPYC).", "r²SCAN+U single point with independent-particle optics (14 atoms, 245 k-points, 1 k-point for the optics, 40 empty bands, spin-polarised): 36 s on 16 vCPUs (AMD EPYC).", "Together these used 37 vCPU-minutes."]}}